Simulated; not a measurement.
{"formula": "ScCu2Al", "space_group": "Fm-3m", "property": "phonon-limited electrical resistivity", "method": {"name": "Harmonic phonons and their coupling to the electrons by linear response in r²SCAN, without spin–orbit coupling, and then the Boltzmann equation, whose result our own script scales to the converged plasma energy", "program": "dft", "known_error": "In our tests it gave 0.35 to 1.6 times the measured resistivities of 37 compounds, and typically 0.85 times."}, "notes": ["The mesh of phonons stands for a supercell 13 Å wide. The electrons' smearing of 0.4 eV, with which the phonons were calculated, can hide a weak charge-density wave. For the sums over the Fermi surface, the phonons and their coupling were interpolated onto a much denser mesh.", "The wire is a square one along an edge of the cubic cell, whose walls scatter every electron diffusely. Wires in other directions may differ: in our two tests on cubic metals, they gave up to 7% more in NiAl, and about twice as much in ReO₃.", "In our tests on 20 superconductors, λ in r²SCAN was typically 1.5 times the value inferred from experiment."], "caution": "Some of these results are doubtful; see the notes after them.", "values": {"resistivity_300K_microohm_cm": 14, "resistivity_rise_300K_percent_per_K": 0.37, "resistivity_77K_microohm_cm": 2.2, "resistivity_of_8nm_wire_along_best_of_three_axes_300K_microohm_cm": 22, "current_weighted_mean_free_path_300K_nm": 10, "drude_lifetime_300K_fs": 14, "electronic_thermal_conductivity_by_wiedemann_franz_300K_W_per_m_K": 54, "plasma_energy_eV": 5.2, "root_mean_square_fermi_speed_1e6_m_per_s": 0.64, "states_of_both_spins_at_fermi_level_per_eV_per_atom": 0.36, "electron_phonon_coupling_lambda": 0.3, "transport_electron_phonon_coupling": 0.32, "phonon_energy_below_which_half_of_the_transport_coupling_lies_meV": 13, "phonon_energy_below_which_half_of_the_resistivity_at_77K_lies_meV": 10}, "structure": {"cell": {"a": 6.159}, "sites": [["Sc", "4a", 0, 0, 0], ["Cu", "8c", 0.25, 0.25, 0.25], ["Al", "4b", 0.5, 0.5, 0.5]], "relaxed_in": "r²SCAN", "starting_structure": "a calculated one from the Materials Project"}, "ground_state": {"method": "r²SCAN", "program": "dft", "energy_above_hull_meV_per_atom": 0, "magnetic_order": "none"}, "notes_on_the_results": {"notes": ["In μΩ cm, the resistivity is 1207 times the transport coupling, λ_tr, over the square of the plasma energy in eV, times 0.95 for how fully 300 K excites the phonons, and times 0.99 for the rest: the current favours the states that scatter least, and the bands change within kT of the Fermi level. The rise with temperature and the value at 77 K are by Ziman's formula, which at 77 K lay 10 to 80% above the full Boltzmann equation in our tests.", "The mean free path isn't scaled to the converged plasma energy, and its convergence with the mesh for the Fermi surface wasn't checked. With an eighth of the points on the mesh for the Fermi surface, the resistivity comes out 3% lower, and the wire's differs by 5%. The full mesh's density of states is within 3% of the converged one. The phonons' own mesh wasn't refined. The phonons were calculated directly at none of the wavevectors that would double the primitive cell, so an instability there could be missed."]}, "run_times": {"this_property": ["r²SCAN single point (4 atoms, 6×6×6 k-mesh): 4 s on 4 vCPUs (Intel Xeon 6975P-C).", "r²SCAN relaxation, 2 runs (4 atoms, 2 steps): 4 s (9×9×9 k-mesh) and 5 s (15×15×15 k-mesh) on 4 vCPUs.", "r²SCAN DFPT electron–phonon coupling with its ground state, Boltzmann resistivity and Eliashberg equations (4 atoms, 9×9×9 k-mesh, 3×3×3 q-mesh, 22×22×22 fine k- and q-mesh): 9.7 min on 16 vCPUs (AMD EPYC).", "Together these used 2.6 vCPU-hours."]}}